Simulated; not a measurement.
{"formula": "YMnO3", "space_group": "P6_3cm", "property": "relaxed structure and formation energy", "method": {"name": "r²SCAN+U (U = 1.7 eV on Mn)", "program": "dft", "known_error": "On oxides and halides with a U in our tests, it missed measured formation enthalpies by 0.03 eV per atom and volumes by 1% on average. Its competing phases and elements may have used one too. Put on one zero, their energies agreed within 0.13 meV per atom in nine of ten, but about one magnetic run in fifty ended in another state."}, "notes": ["A learned potential took the relaxation's first steps, and DFT finished it. No distortion of lower symmetry was looked for, except any that an order of spins or orbitals brings, so the crystal may be unstable against one.", "The hull is built from a list of measured and predicted phases of these elements, in the same method. Most of those were relaxed by a learned potential and then loosely by DFT, which in a few left the potential's cell as it was.", "The energies of the metals with a U, and of O₂, F₂ and Cl₂, each have a shift that is fitted to measured formation enthalpies.", "A label such as Y1 counts that element's sites, in the structure's order.", "The formation energy is relative to hcp Y (ferromagnetic in r²SCAN, unlike the real metal; the moments lower that metal by about 40 meV per Y atom), Mn's fitted energy and O₂'s fitted energy.", "In our tests on oxides, the gap in r²SCAN with a U missed measured ones by 0.5 eV on average, and was about as often too wide as too narrow.", "r²SCAN+U can choose the wrong magnetic order, or give one to a crystal that really has none."], "caution": "Some of these results are doubtful; see the notes after them.", "structure": {"cell": {"a": 6.138, "c": 11.446}, "sites": [["Y", "2a", 0, 0, 0], ["Y", "4b", "1/3", "2/3", 0.044], ["Mn", "6c", 0.3338, 0, 0.2753], ["O", "2a", 0, 0, 0.2986], ["O", "4b", "1/3", "2/3", 0.2561], ["O", "6c", 0.3066, 0, 0.1122], ["O", "6c", 0.3596, 0, 0.4383]], "relaxed_in": "r²SCAN+U (U = 1.7 eV on Mn)", "before_relaxation": {"source": "a measured one from the Crystallography Open Database", "space_group": "P6_3cm", "cell": {"a": 6.139, "c": 11.407}, "sites": [["Y", "2a", 0, 0, 0], ["Y", "4b", "1/3", "2/3", 0.0408], ["Mn", "6c", 0.3352, 0, 0.2743], ["O", "2a", 0, 0, 0.2961], ["O", "4b", "1/3", "2/3", 0.2557], ["O", "6c", 0.3083, 0, 0.1116], ["O", "6c", 0.3587, 0, 0.4371]]}}, "values": {"formation_energy_eV_per_atom": -3.047, "energy_above_hull_meV_per_atom": 0, "band_gap_eV": 1.3, "gap_is_direct": true, "least_direct_gap_eV": 1.3, "density_g_per_cm3": 5.12, "volume_Å3_per_atom": 12.45, "magnetic_order": "ferrimagnetic", "kind_of_order_is_decided_in_this_method": false, "net_moment_μB_per_formula_unit": 1.33, "dimensions_of_bonding": 3, "is_polar": true, "nearest_neighbours_Å": {"Mn–O": 1.87, "Y–O": 2.27}, "neighbours": {"Y1 and Y2": "7 O at 2.27 to 2.43 Å", "Mn": "5 O at 1.87 to 2.07 Å [MnO₅ trigonal bipyramid]", "O1 and O2": "3 Mn at 2.06 to 2.07 Å and 1 Y at 2.30 to 2.43 Å", "O3 and O4": "1 Mn at 1.87 to 1.88 Å and 3 Y at 2.27 to 2.32 Å"}, "shortest_distances_of_other_pairs_Å": {"Y–Mn": 3.29, "Mn–Mn": 3.54, "Y–Y": 3.54}, "lowest_mixture_of_other_formulas": [{"formula": "Y2O3", "space_group": "Ia-3", "share_of_atoms": 0.4, "formation_energy_eV_per_atom": -3.96, "structure_is_from": "the Materials Project"}, {"formula": "YMn2O5", "space_group": "Pbam", "share_of_atoms": 0.32, "formation_energy_eV_per_atom": -2.673, "structure_is_from": "the Materials Project"}, {"formula": "Mn3O4", "space_group": "I4_1/amd", "share_of_atoms": 0.28, "formation_energy_eV_per_atom": -2.061}], "energy_above_that_mixture_meV_per_atom": -30}, "measured": ["Measured at 293 K: a = 6.139 Å and c = 11.407 Å (Acta Crystallographica C, 2001; COD 2011820). The relaxed volume is 0.3% larger. In the measured cell, the relaxed fractional coordinates put every atom within 0.03 Å of its measured place.", "The measured magnetic order is antiferromagnetic, in a 120° pattern in the basal plane, by neutron diffraction, on a powder, at low temperature (quoted by Sato et al., arXiv:cond-mat/0304441, 2003).", "The measured ordered moment of its Mn atoms is 3.09 μB, at 1.5 K, by neutron diffraction, on a powder (Janoschek et al., arXiv:cond-mat/0509413, 2005).", "The measured Néel temperature is 72.4 K, from ultrasonic measurements of elastic moduli, on a single crystal (Poirier et al., arXiv:0708.0754, 2007).", "The measured direction of the moments is in the basal plane, at 6 K, by neutron diffraction, on a powder (Neetika et al., arXiv:1308.2482, 2013).", "The measured Weiss temperature is −417 K, fitted from 300 to 400 K, by magnetic susceptibility, on a polycrystal (Tomuta et al., arXiv:cond-mat/0103609, 2001).", "The measured top of the magnon band is about 16 meV, at 7 K, by inelastic neutron scattering, on a single crystal (Sato et al., arXiv:cond-mat/0304441, 2003).", "The measured spontaneous polarisation is 5.5 μC/cm², along c (quoted by Gao et al., arXiv:1010.0653, 2010).", "The measured elastic constants are C₁₁ = 185 GPa, C₃₃ = 298 GPa, C₄₄ = 98.6 GPa and C₆₆ = 59.4 GPa, at 4 K, by ultrasonic pulse echo, on a single crystal (Poirier et al., arXiv:0708.0754, 2007). In a magnet, the spins and their domains can soften a measured modulus.", "A real order can be non-collinear, or repeat over a longer distance than any of the few arrangements that are calculated.", "An ordered moment that is measured by neutrons includes the orbital part, and in an antiferromagnet is lowered by zero-point fluctuations of the spins, while a calculated one is the spin within a sphere.", "Measured: density 5.14 g/cm³ (hexagonal, single crystal).", "Measured: optical gap 1.28 eV (hexagonal, single crystal, 298 K, absorption edge).", "Measured: optical gap 1.35 eV (powder, absorption edge).", "Measured on YMnO3 (hexagonal, P63cm): saturation moment per atom 0.04 μB (in a saturating field, average per Mn over oxygen-deficient strained film on Al2O3 with coexisting ferromagnetic and antiferromagnetic regions, SQUID magnetometry).", "Measured: volume 12.37 Å³/atom (180 K, diffraction).", "Measured: volume 12.41 Å³/atom (293 K, diffraction).", "Measured: volume 12.52 Å³/atom (200 K, diffraction)."], "notes_on_the_results": {"notes": ["Through its 7 O, each Y shares edges with 6 Y and 3 Mn, and corners with 3 Mn. Through its 5 O, Mn shares edges with 3 Y, and corners with 3 Y and 6 Mn (Mn–O–Mn 118 to 119°).", "Another structure of this formula, one from the Materials Project in space group Pnma, lies 7 meV per atom above the crystal.", "The relaxed crystal is itself among the listed phases, one from the Materials Project, and the Materials Project or the COD lists a sample in its space group.", "The magnetic order is undecided, since the lowest states are too close to rank with confidence.", "The gap depends on the order: in r²SCAN+U and on the same k-points, another state, with opposed spins and no net moment, has a gap that is 0.06 eV wider.", "Occupations of the d shells' natural orbitals, out of 1 for each spin, with U = 1.7 eV on Mn: Mn, majority 1.00 × 2, 0.99 × 2, 0.46 and minority 0.26, 0.10 × 2, 0.09 × 2.", "The electrons with a U may settle in several states, and this is the lowest that a search found in this cell.", "The band gap is direct, at Γ. Both edges of the gap belong to the majority spin."]}, "run_times": {"relaxation_and_ground_state": ["r²SCAN+U single point, 4 runs (30 atoms, spin-polarised): from 32 s to 50 s (both of those: 18 k-points, light settings) on 4 vCPUs (AMD EPYC), summing to 2.8 min.", "r²SCAN+U single point, 19 runs (spin-polarised): from 20 s (30 atoms, 108 k-points, light settings) to 3.9 min (30 atoms, 320 k-points) on 16 vCPUs (AMD EPYC), summing to 23 min.", "r²SCAN+U search for the lowest filling of the orbitals, 2 runs (30 atoms, spin-polarised, light settings): 46 s (12 k-points) and 89 s (18 k-points) on 4 vCPUs (AMD EPYC).", "r²SCAN+U relaxation, 4 runs (spin-polarised, 5 steps): from 32 s (30 atoms, 32 k-points) to 61 s (30 atoms, 144 k-points) on 16 vCPUs (AMD EPYC), summing to 3.1 min.", "r²SCAN+U single point with band energies, 2 runs (30 atoms, 320 k-points, spin-polarised): 82 s (bands at 4 k-points) and 2.0 min (bands at 54 k-points) on 16 vCPUs (AMD EPYC).", "Together these used 8.1 vCPU-hours."]}}